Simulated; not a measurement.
{"formula": "NaTa2Te4", "space_group": "C2/m", "property": "relaxed structure and formation energy", "method": {"name": "r²SCAN+rVV10", "program": "dft"}, "notes": ["A learned potential took the relaxation's first steps, and DFT finished it. No distortion of lower symmetry was looked for, except any that an order of spins or orbitals brings, so the crystal may be unstable against one.", "The values with spin–orbit coupling rest on a further run, with no atom moved. All the others leave it out.", "The hull is built from a list of measured and predicted phases of these elements, in the same method. Most of those were relaxed by a learned potential and then loosely by DFT, which in a few left the potential's cell as it was.", "In our tests the cohesive energies of 22 transition metals missed by 0.4 eV per atom on average, and a compound carries its elements' errors in proportion.", "The states at the Fermi level are averaged over about 0.1 eV.", "A label such as Te1 counts that element's sites, in the structure's order.", "The formation energy is relative to bcc Na, bcc Ta and trigonal Te.", "Our list of phases has no other structure of this formula, so none was compared."], "values": {"formation_energy_eV_per_atom": -0.579, "energy_above_hull_meV_per_atom": 0, "cohesive_energy_eV_per_atom": 4.55, "band_gap_eV": 0.0, "states_at_fermi_level_per_eV_per_atom": 0.37, "unenhanced_sommerfeld_coefficient_mJ_per_K2_per_mol_of_atoms": 0.88, "density_g_per_cm3": 7.92, "volume_Å3_per_atom": 26.81, "magnetic_order": "none", "formation_energy_with_spin_orbit_eV_per_atom": -0.576, "band_gap_with_spin_orbit_eV": 0.0, "states_at_fermi_level_with_spin_orbit_per_eV_per_atom": 0.36, "dimensions_of_bonding": 3, "is_polar": false, "nearest_neighbours_Å": {"Ta–Te": 2.78, "Na–Te": 3.14}, "neighbours": {"Na": "6 Te (2 at 3.14 and 4 at 3.17 Å)", "Ta": "6 Te at 2.78 to 2.92 Å and 4 Ta (2 at 3.03 and 2 at 3.60 Å) [TaTe₆ octahedron, angles 76 to 114°]", "Te1": "3 Ta (2 at 2.78 and 1 at 2.79 Å) and 1 Na at 3.14 Å", "Te2": "3 Ta (2 at 2.88 and 1 at 2.92 Å) and 2 Na at 3.17 Å"}, "shortest_distances_of_other_pairs_Å": {"Na–Na": 3.6}, "lowest_mixture_of_other_formulas": [{"formula": "TaTe2", "space_group": "C2/m", "share_of_atoms": 0.429, "formation_energy_eV_per_atom": -0.428, "structure_is_from": "the Materials Project"}, {"formula": "Ta2Te3", "space_group": "C2/m", "share_of_atoms": 0.357, "formation_energy_eV_per_atom": -0.417, "structure_is_from": "the Materials Project"}, {"formula": "Na2Te", "space_group": "Fm-3m", "share_of_atoms": 0.214, "formation_energy_eV_per_atom": -1.104, "structure_is_from": "the Materials Project"}], "energy_above_that_mixture_meV_per_atom": -10}, "structure": {"cell": {"a": 16.602, "b": 3.597, "c": 6.644, "beta": 108.91}, "sites": [["Na", "2a", 0, 0, 0], ["Ta", "4i", 0.2542, 0, 0.3202], ["Te", "4i", 0.1178, 0, 0.478], ["Te", "4i", 0.3432, 0, 1.0058]], "relaxed_in": "r²SCAN+rVV10", "before_relaxation": {"source": "a guess, made by putting other elements into another crystal's structure, and relaxing or resizing it with learned potentials", "space_group": "C2/m", "cell": {"a": 16.603, "b": 3.781, "c": 6.666, "beta": 108.88}, "sites": [["Na", "2a", 0, 0, 0], ["Ta", "4i", 0.2544, 0, 0.3205], ["Te", "4i", 0.1219, 0, 0.4876], ["Te", "4i", 0.3416, 0, 0.9933]]}}, "notes_on_the_results": {"notes": ["Through its 6 Te, Na shares faces with 2 Ta, edges with 2 Na, and corners with 12 Ta. Through its 6 Te, Ta shares a face with 1 Na, edges with 6 Ta, and corners with 6 Na.", "The relaxed crystal is itself among the listed phases, one built by analogy with a form of KTa₂Te₄.", "No lower state came from starting with parallel or opposed spins."], "on_the_method": {"known_error": "On compounds with a large volume per atom in our tests, it missed measured formation enthalpies by 0.06 eV per atom and volumes by 1.7% on average. Its competing phases and elements may have used any of our builds. Put on one zero, their energies agreed within 0.13 meV per atom in nine of ten, but about one magnetic run in fifty ended in another state."}}, "run_times": {"relaxation_and_ground_state": ["The learned potential PET-MAD, first guess at the structure, which DFT may not use (7 atoms): 13 s on 4 vCPUs (AMD EPYC).", "r²SCAN+rVV10 single point, 3 runs (7 atoms): from 14 s (48 k-points, spin-polarised) to 16 s (192 k-points, light settings) on 4 vCPUs (Intel Xeon), summing to 45 s.", "r²SCAN+rVV10 single point, 9 runs: from 5 s (7 atoms, 200 k-points, spin-polarised, light settings) to 24 s (14 atoms, 96 k-points, spin-polarised, light settings) on 16 vCPUs, summing to 2.1 min.", "r²SCAN+rVV10 relaxation, 2 runs (7 atoms): 16 s (200 k-points, 7 steps) and 27 s (512 k-points, 5 steps) on 16 vCPUs (Intel Xeon).", "r²SCAN+rVV10 single point with band energies (7 atoms, 240 k-points, bands at 296 k-points): 20 s on 16 vCPUs (Intel Xeon).", "r²SCAN+rVV10 single point with density of states (7 atoms, 135 k-points, 1,080-point k-mesh for the density of states): 11 s on 16 vCPUs (Intel Xeon).", "r²SCAN+rVV10+SOC single point with density of states (7 atoms, 135 k-points, 1,080-point k-mesh for the density of states): 43 s on 16 vCPUs (Intel Xeon).", "Together these used 69 vCPU-minutes."]}}